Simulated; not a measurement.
{"formula": "Ba2LaSbO6", "space_group": "Fm-3m", "property": "infrared spectrum", "method": {"name": "r²SCAN, from the harmonic vibrations at Γ and the Born charges", "program": "dft", "known_error": "In our tests of r²SCAN on 200 measured infrared and Raman lines of 41 crystals, half of the frequencies were within 1.6% and nine in ten within 7%, soft ones worst, but no intensity was compared with a measurement."}, "notes": ["By symmetry, the optical modes are A1g + Eg + 2T2g, seen in Raman spectra alone; 4T1u, seen in infrared spectra alone; and T1g + T2u, seen in neither.", "Only a few kinds of bond are examined in naming a mode's motion, so it may also stretch others.", "The lines are at their harmonic, transverse frequencies, and a negative one is imaginary. Stability away from Γ wasn't calculated. Intensities are areas, averaged over directions and for a mole of the formula as it's written. A relative one has the largest as 100, and is null where symmetry forbids the line. Only the main shares of the kinetic energy are given.", "The values leave out spin–orbit coupling.", "The remaining notes are on the crystal's structure and ground state.", "The gap in r²SCAN is typically 20 to 30% too narrow, by our tests."], "caution": "Some of these results are doubtful; see the notes after them.", "structure": {"cell": {"a": 8.667}, "sites": [["Ba", "8c", 0.25, 0.25, 0.25], ["La", "4a", 0, 0, 0], ["Sb", "4b", 0.5, 0.5, 0.5], ["O", "24e", 0.2705, 0, 0]], "relaxed_in": "r²SCAN", "starting_structure": "a calculated one from the Open Quantum Materials Database"}, "values": {"infrared_active_lines": 4, "strongest_line_cm-1": null, "as_calculated_for_the_unstable_structure": {"strongest_line_cm-1": 605, "its_intensity_km_per_mol": 3603, "total_intensity_km_per_mol": 8631, "highest_polar_longitudinal_frequency_cm-1": 706, "lines": [{"frequency_cm-1": -110, "symmetry": "T1g", "relative_intensity": null, "raman_active": false, "kinetic_energy": "O 100%", "motion": "turns SbO₆ groups"}, {"frequency_cm-1": 74, "symmetry": "T1u", "relative_intensity": 36, "raman_active": false, "kinetic_energy": "Ba 53%, O 25%"}, {"frequency_cm-1": 78, "symmetry": "T2g", "relative_intensity": null, "raman_active": true, "kinetic_energy": "Ba 99%"}, {"frequency_cm-1": 184, "symmetry": "T1u", "relative_intensity": 48, "raman_active": false, "kinetic_energy": "La 67%, O 26%"}, {"frequency_cm-1": 205, "symmetry": "T2u", "relative_intensity": null, "raman_active": false, "kinetic_energy": "O 100%", "motion": "bends SbO₆ groups"}, {"frequency_cm-1": 320, "symmetry": "T1u", "relative_intensity": 55, "raman_active": false, "kinetic_energy": "Sb 56%, O 40%", "motion": "bends SbO₆ groups"}, {"frequency_cm-1": 355, "symmetry": "T2g", "relative_intensity": null, "raman_active": true, "kinetic_energy": "O 99%", "motion": "bends SbO₆ groups"}, {"frequency_cm-1": 557, "symmetry": "Eg", "relative_intensity": null, "raman_active": true, "kinetic_energy": "O 100%", "motion": "stretches Sb–O antisymmetrically"}, {"frequency_cm-1": 605, "symmetry": "T1u", "relative_intensity": 100, "raman_active": false, "kinetic_energy": "O 94%", "motion": "stretches Sb–O antisymmetrically"}, {"frequency_cm-1": 750, "symmetry": "A1g", "relative_intensity": null, "raman_active": true, "kinetic_energy": "O 100%", "motion": "stretches Sb–O symmetrically"}]}}, "ground_state": {"method": "r²SCAN", "program": "dft", "energy_above_hull_meV_per_atom": 9, "magnetic_order": "none"}, "notes_on_the_results": {"notes": ["No line or strength counts as a value, since the structure is unstable.", "The Born charges, as means over directions and each element's atoms, are 2.71 for Ba, 4.36 for La, 5.04 for Sb and −2.47 for O. A line's dipole needn't follow from the mean Born charges, since their principal values run from −3.53 to −1.94 for O. A flat surface's strongest phonon polariton, at which the permittivity is −1, lies at 683 cm⁻¹.", "An imaginary frequency means that in r²SCAN the crystal would distort along that vibration. Moving the atoms along the vibration at 110i cm⁻¹ would lower the space group to I4/m, R-3 or C2/m, or further, depending on how its components are combined.", "The remaining notes are on the crystal's structure and ground state.", "The crystal lies 9 meV per atom above another structure of this formula, one from the Materials Project in space group R-3."]}, "run_times": {"this_property": ["r²SCAN DFPT Γ-point phonons, permittivity and Born charges with their ground state (10 atoms, 4×4×4 k-mesh, further k-points of its own for the field's response): 44 s on 4 vCPUs (Intel Xeon)."]}}